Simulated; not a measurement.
{"material": "amorphous In₃₈Al₂₃Si₂₀Sn₁₉ oxide", "family": "amorphous oxide semiconductors", "design": {"base": "In", "second": "Sn", "second_percent": 19, "third": "Al", "third_percent": 23, "fourth": "Si", "fourth_percent": 20}, "nominal_atomic_percent": {"Al": 8.53, "In": 14.1, "O": 62.89, "Si": 7.42, "Sn": 7.05}, "method": "One cell of this glass, which learned potentials quenched from the melt and DFT then relaxed. One cell's values scatter about the glass's. Springs kept the hot anions from pairing. So fast a quench leaves more disorder than a real glass has, and the composition may really crystallise or unmix. VASP then calculated the cells in r²SCAN+rVV10 at one k-point, without spin. A cell counts as relaxed if no force is over 0.15 eV/Å. A learned potential proposes how the ions follow a strain or a field, and directions in which it slides are pinned. That can leave one cell's modulus a fifth too high. The moduli are Voigt's averages, an upper bound. Neighbours are counted within 1.32 times the cation's usual distance to its three nearest anions, and their means are over the cations. The mean bond length averages each kind of bond's median. The formation energy is from the elements' crystals and molecules, whose runs had their own cutoff and k-meshes, with no correction. The electrons' responses are plain r²SCAN's. The spectrum is of independent electrons on a finer mesh, with the empty bands raised by HSE06's shift. Tauc's line is fitted where α is 30,000 to 200,000 per cm, and no gap is given where it ends well below the cells' lowest transitions. The index is at 633 nm, from ε∞ in a finite field, with that spectrum's dispersion.", "check_against_measurements": {"summary": "Against measurements on dense films and bulk glasses of oxides and oxynitrides, this method's mean error, and its root-mean-square error in a change, were: density 1% low and 5% (45 cases); Young's modulus 18% low and 21% (29 cases); index 1% high and 3% (34 cases); dielectric constant κ 3% low and 37% (76 cases); Tauc gap 13% low and 23% (31 cases, and 1 with no value). Over amorphous materials of all sorts, they were 1% high and 2% for 50 bond lengths, and 1% high and 13% for 53 coordination numbers. No formation energy or thermal conductivity was compared.", "properties": {"density": {"bar": "met", "least_change_taken_as_resolved": "12%"}, "Young's modulus": {"bar": "missed, with an error in a change of 21% (23% among films), against a bar of 11% and 64% for predicting no change", "least_change_taken_as_resolved": "26%"}, "refractive index": {"bar": "missed, with an error in a change of 4.1% among films, against a bar of 3.5% and 19% for predicting no change", "least_change_taken_as_resolved": "7%"}, "dielectric constant κ": {"bar": "missed, with an error in a change of 37% (45% among films), against a bar of 15% and 90% for predicting no change", "least_change_taken_as_resolved": "57%"}, "mean bond length": {"bar": "missed, with an error in a change of 2.7% among films, against a bar of 2% and 22% for predicting no change", "least_change_taken_as_resolved": "4%"}, "mean coordination number": {"bar": "missed, with an error in a change of 13% (15% among films), against a bar of 10% and 69% for predicting no change", "least_change_taken_as_resolved": "17%"}}}, "atoms_in_the_cell": {"Al": 8, "In": 14, "O": 61, "Si": 7, "Sn": 7}, "density_g_per_cm3": 5.377, "youngs_modulus_gpa": 125.769, "mean_coordination": 5.278, "mean_bond_length_angstrom": 2.001, "formation_energy_ev_per_atom": -2.33, "static_dielectric_constant": 11.377, "refractive_index": 1.892, "tauc_gap_ev": 3.083, "bulk_modulus_gpa": 117.811, "shear_modulus_gpa": 47.565, "electronic_dielectric_constant": 3.467, "hse06_gap_between_levels_at_gamma_ev": 2.987, "failures": [], "structure_from_the_learned_potential": {"cubic_cell_side_angstrom": 10.581, "positions_angstrom": {"Al": [[4.907, 4.624, 1.254], [3.086, 3.753, 8.267], [7.376, 10.066, 2.904], [0.067, 3.002, 1.057], [4.792, 7.085, 2.982], [7.925, 7.283, 1.28], [3.067, 1.718, 5.658], [8.671, 1.912, 2.647]], "In": [[5.395, 2.045, 9.358], [3.689, 6.655, 6.554], [0.587, 1.993, 7.886], [2.762, 2.023, 0.88], [7.4, 10.198, 8.368], [7.82, 4.097, 0.364], [5.753, 2.218, 3.374], [1.386, 9.292, 6.221], [0.026, 6.155, 1.775], [10.429, 4.948, 8.977], [2.548, 4.199, 3.46], [9.849, 0.289, 0.368], [2.695, 9.881, 9.153], [2.459, 9.193, 1.523]], "O": [[3.568, 2.788, 9.72], [1.921, 0.523, 2.38], [0.591, 7.84, 7.739], [2.127, 7.497, 5.267], [1.241, 7.991, 2.695], [7.903, 8.154, 7.34], [5.883, 3.53, 0.296], [10.457, 2.162, 2.82], [9.163, 6.588, 8.755], [1.015, 9.485, 10.558], [5.723, 6.698, 7.184], [9.905, 4.592, 0.527], [1.622, 3.679, 1.633], [4.663, 2.336, 5.211], [0.899, 5.644, 3.648], [7.416, 3.33, 2.639], [5.049, 7.493, 4.671], [3.089, 5.734, 8.431], [3.427, 8.675, 7.281], [9.573, 7.681, 0.776], [6.252, 8.527, 9.513], [2.123, 2.245, 4.259], [3.22, 6.305, 3.129], [3.531, 4.778, 5.405], [9.09, 9.638, 9.53], [10.276, 5.223, 6.622], [9.381, 3.02, 8.676], [8.534, 6.18, 2.502], [1.181, 6.426, 10.247], [0.425, 0.233, 4.63], [10.086, 8.652, 5.454], [5.881, 9.727, 6.533], [6.495, 0.448, 10.171], [8.904, 0.378, 7.093], [3.685, 0.037, 0.357], [8.928, 2.292, 0.863], [10.573, 2.629, 5.992], [8.162, 3.642, 6.411], [1.244, 0.023, 7.852], [3.326, 10.565, 5.669], [5.785, 5.711, 2.458], [5.911, 0.376, 2.413], [7.969, 6.494, 5.305], [9.32, 4.218, 4.248], [1.384, 3.749, 8.81], [4.185, 3.302, 2.334], [8.884, 0.09, 2.186], [3.718, 5.588, 0.411], [6.966, 1.967, 8.083], [4.31, 0.356, 8.181], [2.588, 2.474, 7.089], [0.767, 1.717, 0.007], [3.214, 8.015, 10.051], [4.791, 3.846, 7.454], [7.899, 1.195, 4.124], [7.148, 6.201, 0.14], [6.08, 4.294, 4.892], [7.385, 4.568, 8.763], [7.62, 9.219, 4.445], [7.017, 8.677, 1.789], [4.399, 8.479, 1.943]], "Si": [[1.034, 1.258, 3.532], [2.855, 6.436, 9.926], [1.872, 6.959, 3.772], [9.651, 3.897, 5.778], [7.928, 3.248, 7.942], [4.328, 9.996, 6.865], [4.859, 3.88, 5.848]], "Sn": [[7.564, 5.071, 3.832], [6.967, 6.721, 8.789], [6.621, 7.965, 5.743], [5.554, 9.604, 0.627], [9.047, 10.477, 5.25], [10.417, 8.114, 9.589], [9.553, 7.105, 6.608]]}}, "structure_relaxed_by_dft": {"cubic_cell_side_angstrom": 10.573, "positions_angstrom": {"Al": [[4.907, 4.618, 1.256], [3.081, 3.755, 8.269], [7.37, 10.044, 2.9], [0.068, 3.003, 1.049], [4.786, 7.081, 2.981], [7.915, 7.268, 1.276], [3.062, 1.719, 5.657], [8.662, 1.913, 2.653]], "In": [[5.388, 2.033, 9.354], [3.687, 6.651, 6.553], [0.583, 1.988, 7.898], [2.763, 2.028, 0.876], [7.399, 10.197, 8.353], [7.817, 4.087, 0.36], [5.744, 2.203, 3.373], [1.388, 9.283, 6.222], [0.027, 6.142, 1.777], [10.416, 4.949, 8.965], [2.546, 4.205, 3.462], [9.84, 0.286, 0.372], [2.696, 9.877, 9.148], [2.459, 9.195, 1.529]], "O": [[3.57, 2.798, 9.721], [1.93, 0.532, 2.377], [0.59, 7.828, 7.732], [2.13, 7.499, 5.268], [1.231, 7.993, 2.691], [7.904, 8.15, 7.329], [5.882, 3.518, 0.3], [10.451, 2.159, 2.813], [9.147, 6.582, 8.745], [1.012, 9.477, 10.558], [5.718, 6.692, 7.178], [9.897, 4.588, 0.523], [1.613, 3.691, 1.636], [4.662, 2.336, 5.212], [0.889, 5.646, 3.66], [7.402, 3.318, 2.644], [5.034, 7.5, 4.669], [3.082, 5.723, 8.423], [3.43, 8.672, 7.281], [9.56, 7.661, 0.769], [6.244, 8.515, 9.499], [2.124, 2.253, 4.259], [3.211, 6.305, 3.132], [3.516, 4.771, 5.41], [9.082, 9.631, 9.516], [10.278, 5.222, 6.601], [9.362, 3.02, 8.679], [8.524, 6.162, 2.492], [1.182, 6.425, 10.246], [0.439, 0.234, 4.63], [10.089, 8.632, 5.426], [5.883, 9.722, 6.525], [6.504, 0.445, 10.169], [8.908, 0.374, 7.079], [3.694, 0.045, 0.354], [8.924, 2.288, 0.868], [10.571, 2.622, 5.993], [8.164, 3.645, 6.404], [1.244, 0.018, 7.848], [3.327, 10.557, 5.655], [5.776, 5.704, 2.464], [5.903, 0.361, 2.416], [7.966, 6.491, 5.29], [9.312, 4.206, 4.231], [1.379, 3.751, 8.812], [4.181, 3.301, 2.336], [8.879, 0.084, 2.194], [3.726, 5.586, 0.409], [6.955, 1.959, 8.062], [4.309, 0.368, 8.171], [2.584, 2.473, 7.089], [0.771, 1.714, 10.57], [3.217, 8.011, 10.033], [4.786, 3.843, 7.462], [7.899, 1.198, 4.132], [7.121, 6.191, 0.142], [6.071, 4.316, 4.906], [7.362, 4.569, 8.746], [7.615, 9.211, 4.444], [7.013, 8.662, 1.785], [4.393, 8.47, 1.942]], "Si": [[1.037, 1.264, 3.529], [2.852, 6.43, 9.921], [1.859, 6.963, 3.773], [9.652, 3.893, 5.764], [7.914, 3.246, 7.932], [4.329, 9.993, 6.858], [4.854, 3.881, 5.854]], "Sn": [[7.554, 5.063, 3.827], [6.958, 6.712, 8.781], [6.617, 7.957, 5.734], [5.553, 9.586, 0.619], [9.056, 10.465, 5.236], [10.41, 8.109, 9.584], [9.546, 7.101, 6.592]]}}, "run_times": ["melt and quench on the learned potential PET-MAD-S 1.6 (with VASP's single points, to correct its pressure), 6 runs (97 to 102 atoms): 1,844 to 6,821 s each on 16 vCPUs (AMD EPYC, Intel Xeon).", "r²SCAN+rVV10 relaxation in VASP, 6 runs (97 to 102 atoms): 367 to 1,748 s each on 16 vCPUs (AMD EPYC, Intel Xeon).", "r²SCAN response to a field in VASP, 4 runs (97 to 102 atoms): 1,276 to 4,311 s each on 16 vCPUs (AMD EPYC).", "r²SCAN+rVV10 force constants in VASP, 4 runs (97 to 102 atoms): 912 to 1,647 s each on 16 vCPUs (AMD EPYC).", "r²SCAN+rVV10 elastic constants in VASP, 6 runs (97 to 102 atoms): 903 to 2,137 s each on 16 vCPUs (AMD EPYC, Intel Xeon).", "HSE06 levels in VASP, 4 runs (97 to 102 atoms): 205 to 323 s each on 16 vCPUs (AMD EPYC).", "r²SCAN optical spectrum in VASP, 4 runs (97 to 102 atoms): 822 to 2,414 s each on 16 vCPUs (AMD EPYC, Intel Xeon)."]}